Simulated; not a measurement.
{"formula": "Sc2HfZr", "space_group": "Pmm2", "property": "plasma frequency and Fermi velocity", "method": {"name": "r²SCAN", "program": "The DFT code and BoltzTraP2 26.3.1", "known_error": "In our tests on 28 metals, its plasma frequencies missed the measured ones by 13% in the median and were mostly too high, most of all in the magnets Fe and FeSn, at 1.7 and 2.6 times the measured."}, "notes": ["BoltzTraP2 interpolated the bands from 878 irreducible k-points. The sums over the Fermi surface are at 300 K, without spin–orbit coupling. The plasma frequency is Drude's, unscreened. All electrons are taken to have one mean free path λ, which isn't calculated. Correlations that make electrons heavier are left out."], "structure": {"cell": {"a": 3.236, "b": 4.501, "c": 6.52}, "sites": [["Sc", "1a", 0, 0, 0], ["Sc", "1d", 0.5, 0.5, 0.2722], ["Hf", "1a", 0, 0, 0.5214], ["Zr", "1d", 0.5, 0.5, 0.7451]], "relaxed_in": "r²SCAN", "starting_structure": "a calculated one from the Alexandria database"}, "values": {"plasma_frequency_eV": 3.05, "rms_fermi_velocity_1e5_m_per_s": 2.56, "resistivity_times_mean_free_path_1e-16_ohm_m2": 14.5, "lowest_plasma_frequency_eV": 2.59, "highest_plasma_frequency_eV": 3.69, "resistivity_times_mean_free_path_along_best_axis_1e-16_ohm_m2": 10.3, "resistivity_times_mean_free_path_along_worst_axis_1e-16_ohm_m2": 18.6}, "ground_state": {"method": "r²SCAN", "program": "dft", "energy_above_hull_meV_per_atom": 83, "magnetic_order": "none"}, "notes_on_the_results": {"notes": ["The plasma frequency is 3.69 eV along a, 2.74 along b and 2.59 along c, with a root mean square of 3.05. On their own k-mesh, these sums have 1.29 states per eV and atom at the Fermi level.", "The resistivity times λ is 10.3 × 10⁻¹⁶ Ω m² along a, 17.6 along b and 18.6 along c, with a harmonic mean of 14.5."]}, "run_times": {"this_property": ["r²SCAN single point with band energies, 4 runs (4 atoms, 490 k-points): from 16 s (bands at 132 k-points) to 33 s (bands at 320 k-points) on 4 vCPUs (Intel Xeon), summing to 1.7 min.", "r²SCAN single point with band energies (4 atoms, 490 k-points, bands at 878 k-points): 8 s on 16 vCPUs (AMD EPYC).", "BoltzTraP2, band interpolation and Boltzmann transport, 3 runs (4 atoms): from 4 s (6 bands, 132 irreducible k-points) to 6 s (7 bands, 878 irreducible k-points) on 4 vCPUs, summing to 15 s.", "Together these used 10 vCPU-minutes."]}}